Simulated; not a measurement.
{"formula": "ScPd7", "space_group": "Fm-3m", "property": "Bader charges", "method": {"name": "r²SCAN, with Bader's analysis of the density", "program": "our DFT code", "known_error": "In our tests on over 100 crystals, our DFT code's and VASP's mean charges of an element differed by 0.01 e in the median, and by about 0.3 e at most, in perchlorates, where our DFT code's match a calculation with all the electrons."}, "notes": ["Sites are numbered by element in the order of the structure's list, and are given only where an element's atoms differ by 0.05 e or more.", "A Bader charge is not an oxidation state: in a salt it's usually smaller, and in an alloy it also counts how the atoms share the space.", "Our own script averages the atoms' charges, and gives any maximum of the density on a bond between two like atoms of a non-metal or metalloid to those atoms.", "Electrons between the atoms, as in an electride, count as an atom's unless the density has a maximum there."], "structure": {"cell": {"a": 7.875}, "sites": [["Sc", "4a", 0, 0, 0], ["Pd", "4b", 0.5, 0.5, 0.5], ["Pd", "24d", 0, 0.25, 0.25]], "relaxed_in": "r²SCAN", "starting_structure": "a calculated one from the Open Quantum Materials Database"}, "values": {"mean_charges_e": {"Sc": 1.67, "Pd": -0.24}, "charges_of_unlike_sites_e": {"Pd1": -0.03, "Pd2": -0.27}, "mean_basin_volumes_Å3": {"Sc": 9.8, "Pd": 16.1}}, "ground_state": {"method": "r²SCAN", "program": "our DFT code", "energy_above_hull_meV_per_atom": 12, "magnetic_order": "none"}, "run_times": {"this_property": ["Our DFT code, r²SCAN single point with Bader charges (8 atoms, 9×9×9 k-mesh): 9 s on 4 vCPUs (AMD EPYC)."]}}